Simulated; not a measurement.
{"formula": "Ni2Pd5Cu", "space_group": "I4/mmm", "property": "magnetic ground state among collinear orders", "method": {"name": "r²SCAN", "program": "dft", "known_error": "On metals of V to Ni other than oxides and halides in our tests, it told rightly whether a magnet has a net moment or is an antiferromagnet in 82 of 96, made strong magnets' net moments 14% too large on average, and gave moments to 13 of 22 that have no magnetic order. Its competing phases and elements may have used any of our builds. Put on one zero, their energies agreed within 0.13 meV per atom in nine of ten, but about one magnetic run in fifty ended in another state."}, "notes": ["The moments are spins alone, and a site's is that within a sphere whose radius is about 0.4 of its atom's shortest bond.", "A label such as Pd2 counts that element's sites, in the structure's order.", "Plain r²SCAN's moments in the antiferromagnetic metals that we tested were about right where the measured ones are large, but 1 to 2 μB too high where those are about 2 μB or less. Plain r²SCAN also gives moments, small or large, to many metals that have no magnetic order."], "caution": "Some of these results are doubtful; see the notes after them.", "structure": {"cell": {"a": 6.244, "c": 5.653}, "sites": [["Ni", "4c", 0, 0.5, 0], ["Pd", "2a", 0, 0, 0], ["Pd", "8f", 0.25, 0.25, 0.25], ["Cu", "2b", 0, 0, 0.5]], "relaxed_in": "r²SCAN", "starting_structure": "a calculated one from the Alexandria database"}, "values": {"magnetic_order": "antiferromagnetic", "kind_of_order_is_decided_in_this_method": false, "net_moment_μB_per_formula_unit": 0.0, "site_moments_μB": {"Ni": [1.12, -1.12], "Pd2": [0.16, -0.16, 0.0]}, "list_of_orders": [{"order": "parallel spins", "energy_meV_per_magnetic_atom": 0}, {"order": "the ground state's order (spins opposed in none of the Ni–Ni pairs at 2.78 Å, half at 4.44 Å and all at 6.28 Å)", "energy_meV_per_magnetic_atom": 3.0}, {"order": "spins opposed in half of the Ni–Ni pairs at 2.78 Å, none at 4.44 Å and none at 6.28 Å", "energy_meV_per_magnetic_atom": 20}, {"order": "spins opposed in none of the Ni–Ni pairs at 2.78 Å, half at 4.44 Å and half at 6.28 Å", "energy_meV_per_magnetic_atom": 20}, {"order": "spins opposed in all of the Ni–Ni pairs at 2.78 Å, half at 4.44 Å and all at 6.28 Å", "energy_meV_per_magnetic_atom": 23}]}, "ground_state": {"method": "r²SCAN", "program": "dft", "energy_above_hull_meV_per_atom": 93}, "notes_on_the_results": {"notes": ["By their coarse meshes of k-points, the list's energies can be several meV off.", "The magnetic order is undecided, since the lowest states are too close to rank with confidence. One of them has a net moment of 2.9 μB per formula unit, and the values are for another. Spins are parallel out to 2.83 Å, and opposed in half of the Ni–Ni pairs at 4.42 Å and in half at 5.24 Å. The spins form alternating (110) layers, 4.4 Å apart.", "This is the lowest state found from 11 collinear starts. The list's distances and energies, per Ni, are from rougher runs with fewer k-points, on the structure relaxed from parallel spins. With the two compared states relaxed and with the full k-points, this state lies 1.5 meV per Ni below parallel spins. The list leaves out further states, from +25 up.", "In its magnetic order, a distortion strains the crystal by up to 0.2%, which is averaged out in the structure that is given."]}}